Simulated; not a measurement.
{"formula": "Ca2Ga2SiO6(OH)2", "space_group": "I-42m", "property": "piezoelectric response", "method": {"name": "r²SCAN, from the Berry phases and stresses of strained cells, the Born charges and the vibrations at Γ, at 0 K", "program": "dft", "known_error": "In our tests of r²SCAN on three crystals like wurtzite, d₃₃ was 2 to 20% from the measured one, and a soft crystal's coefficients, or those whose electrons' and atoms' parts largely cancel, can be much further off."}, "notes": ["The H nuclei's zero-point motion is left out, and can change the response greatly where a hydrogen bond is short or a group of atoms turns easily.", "The coefficients are the independent ones of one domain, in Voigt's notation, with x along a and y in the plane of a and b. e is for a held strain, and d for a free crystal. Both change sign in the inverted crystal.", "The remaining notes are on the crystal's structure and ground state.", "The gap in r²SCAN is typically 20 to 30% too narrow, by our tests."], "structure": {"cell": {"a": 8.935, "c": 8.91}, "sites": [["Ca", "8i", 0.1399, 0.1399, 0.3576], ["Ga", "8f", 0.2559, 0, 0], ["H", "8i", 0.1845, 0.1845, 0.6591], ["Si", "4d", 0, 0.5, 0.25], ["O", "8i", 0.1145, 0.1145, 0.6172], ["O", "8i", 0.1497, 0.1497, 0.0896], ["O", "16j", 0.0867, 0.3763, 0.8536]], "relaxed_in": "r²SCAN", "starting_structure": "a calculated one from the Materials Project"}, "values": {"largest_longitudinal_e_C_per_m2": 0.2, "largest_longitudinal_d_pC_per_N": 2.1, "largest_shear_d_pC_per_N": 4.4, "size_of_hydrostatic_d_pC_per_N": 0.0, "largest_longitudinal_g_mV_m_per_N": 31.5, "largest_thickness_coupling_k2_percent": 0.4, "largest_shear_thickness_coupling_k2_percent": 1.4, "largest_clamped_film_e31f_C_per_m2": 0.22, "largest_harvesting_figure_GPa": 0.75, "e_C_per_m2": {"e14": -0.21, "e36": -0.09}, "d_pC_per_N": {"d14": -4.4, "d36": -2.3}, "elastic_constants_GPa": {"C11": 152, "C12": 63.5, "C13": 71.4, "C33": 147, "C44": 47.8, "C66": 41.4}}, "ground_state": {"method": "r²SCAN", "program": "dft", "energy_above_hull_meV_per_atom": 0, "magnetic_order": "none"}, "notes_on_the_results": {"notes": ["The longitudinal e is largest in size along (x, y, z) = (0.58, 0.58, 0.58), at −0.20 C/m². Of that, +0.25 comes from the electrons with the atoms held, and −0.45 from the atoms' shifts.", "A plate's most nearly longitudinal thickness vibration has a coupling k² of up to 0.4%, with the plate's normal along (x, y, z) = (0.58, 0.58, 0.56). Along it, the static permittivity with the cell held is 7.5, and the stiffness against stretching is 157 GPa. A shear thickness vibration's k² is up to 1.4%, with the normal along the lattice's [110]. Its motion is along (x, y, z) = (0.00, 0.00, 1.00), with an e of 0.21 C/m² in size and a stiffness at zero field of 47.8 GPa. The static permittivity along that normal is 7.5.", "In a film that its substrate holds in the plane, the transverse coefficient e₃₁,f, which is the charge on its faces for a stretch in the plane, is up to 0.22 C/m² in size, with the film's normal along (x, y, z) = (0.41, 0.78, 0.48). With that normal, e₃₁,f is +0.22 C/m² for a stretch along (x, y, z) = (−0.67, −0.09, 0.74), against +0.06 for one across that. Of the +0.22, −0.25 comes from the electrons with the atoms held, and +0.47 from the atoms' shifts. The harvesting figure e₃₁,f²/ε is up to 0.75 GPa, with the normal along (x, y, z) = (0.41, 0.78, 0.47), where the film's relative permittivity is 7.5.", "In size, the largest longitudinal d is 2.1 pC/N, along (x, y, z) = (0.58, 0.58, 0.58). The largest voltage coefficient g of a plate with electrodes on its faces, which is d over the free crystal's permittivity, both along its normal, is 31.5 mV m/N, along (x, y, z) = (0.58, 0.58, 0.58). The largest shear coefficient of any cut is 4.4 pC/N in size, with the field along a, and the shear in the plane normal to the field. The crystal isn't polar, so an equal pressure on all sides gives no polarisation.", "The remaining notes are on the crystal's structure and ground state.", "The crystal's relaxation began in space group I-4 with 30 atoms in the primitive cell, and ended within 0.03 Å of the higher symmetry of space group I-42m."]}, "run_times": {"this_property": ["r²SCAN DFPT Γ-point phonons, permittivity and Born charges with their ground state (30 atoms, 3×3×3 k-mesh, further k-points of its own for the field's response): 64 s on 16 vCPUs (AMD EPYC).", "r²SCAN single point with Berry-phase polarisation (30 atoms, 4×4×4 k-mesh): 19 s on 4 vCPUs (AMD EPYC).", "r²SCAN single point with Berry-phase polarisation, 4 runs (30 atoms, 4×4×4 k-mesh): 13 to 19 s each on 16 vCPUs (AMD EPYC), summing to 64 s.", "Together these used 35 vCPU-minutes."]}}